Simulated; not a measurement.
{"formula": "Ag2Mn3O8", "space_group": "C2/m", "property": "electric field gradients and quadrupole couplings", "method": {"name": "r²SCAN+U (U = 1.7 eV on Mn)", "program": "dft", "known_error": "In our tests on 74 crystals, none a known magnet or with a U, 83 quadrupole couplings lay typically 10% from the measured ones, but small ones can be far off, and in four salts with nearly degenerate d orbitals Fe's Mössbauer splittings were mostly 1.6 to 3 times too large."}, "notes": ["The gradients are for atoms at rest. Vzz is the tensor's principal value of largest size. A coupling is the size of eQVzz/h, for the isotope's tabulated quadrupole moment Q (Stone, IAEA, INDC(NDS)-0833, 2021). A site's number counts its element's sites in the structure's order.", "The gradients are those of the magnetic state, whose order, uneven filling of the orbitals or slight distortion can give a site a gradient or an asymmetry that the structure's symmetry forbids. Where it makes a site's atoms differ, the largest is given. An NQR line leaves out the hyperfine field of that order, which would split it.", "The remaining notes are on the crystal's structure and ground state.", "r²SCAN+U can choose the wrong magnetic order, or give one to a crystal that really has none."], "caution": "Some of these results are doubtful; see the notes after them.", "values": {"sites": {"Ag": {"Vzz_1e21_V_per_m2": 4.22, "asymmetry": 0.61}, "Mn1": {"Vzz_1e21_V_per_m2": 3.19, "asymmetry": 0.69, "Vzz_axis": "at 80° to its shortest bond (to O)", "isotope": "55Mn", "quadrupole_coupling_size_MHz": 25.5, "highest_NQR_line_MHz": 7.09}, "Mn2": {"Vzz_1e21_V_per_m2": 2.67, "asymmetry": 0.85, "Vzz_axis": "at 50° to its shortest bond (to O)", "isotope": "55Mn", "quadrupole_coupling_size_MHz": 21.3, "highest_NQR_line_MHz": 5.77}, "O1": {"Vzz_1e21_V_per_m2": -3.03, "asymmetry": 0.43, "isotope": "17O", "quadrupole_coupling_size_MHz": 1.88, "highest_NQR_line_MHz": 0.545}, "O2": {"Vzz_1e21_V_per_m2": -7.93, "asymmetry": 0.29, "isotope": "17O", "quadrupole_coupling_size_MHz": 4.91, "highest_NQR_line_MHz": 1.45}, "O3": {"Vzz_1e21_V_per_m2": -3.76, "asymmetry": 0.43, "isotope": "17O", "quadrupole_coupling_size_MHz": 2.33, "highest_NQR_line_MHz": 0.674}}}, "structure": {"cell": {"a": 10.881, "b": 5.775, "c": 4.945, "beta": 109.57}, "sites": [["Ag", "4i", 0.2809, 0, 0.8227], ["Mn", "2a", 0, 0, 0], ["Mn", "4h", 0, 0.258, 0.5], ["O", "4i", 0.0959, 0, 0.4029], ["O", "4i", 0.3973, 0, 0.5467], ["O", "8j", 0.103, 0.2218, 0.8901]], "relaxed_in": "r²SCAN+U (U = 1.7 eV on Mn)", "starting_structure": "a calculated one from the Alexandria database"}, "ground_state": {"method": "r²SCAN+U", "program": "dft", "energy_above_hull_meV_per_atom": 36, "magnetic_order": "ferrimagnetic"}, "notes_on_the_results": {"notes": ["By Löwdin's projections, Mn1's d orbitals hold 4.97 electrons, and dxy + dx²−y² − (dxz + dyz)/2 − dz² is +0.03, with z along the axis of Vzz; Mn2's d orbitals hold 4.98 electrons, and dxy + dx²−y² − (dxz + dyz)/2 − dz² is +0.01, with z along the axis of Vzz. These counts move charge from anions to cations, so they compare only between sites with like neighbours, and to about 0.03 electron. A positive imbalance makes Vzz more positive, but uneven p orbitals, which aren't counted, often outweigh it.", "At Ag, O1, O2 and O3, a coarser mesh of k-points may change the gradient by up to a quarter, or by 0.04 × 10²¹ V/m² where it is small.", "Where the asymmetry is near 1, Vzz's sign and axis say little.", "The remaining notes are on the crystal's structure and ground state.", "The electrons with a U may settle in several states, and this is the lowest that a search found in this cell.", "The crystal comes out as a metal with its U, which suits insulators: a U favours moments, and an order of charges or orbitals that would open a gap can be missed."]}, "run_times": {"this_property": ["r²SCAN+U single point with electric field gradients, 2 runs (13 atoms, spin-polarised): 49 s (640 k-points) and 70 s (1,404 k-points) on 16 vCPUs (AMD EPYC).", "r²SCAN+U single point (13 atoms, 640 k-points, spin-polarised): 55 s on 16 vCPUs (AMD EPYC).", "Together these used 46 vCPU-minutes."]}}